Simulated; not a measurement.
{"formula": "BN", "space_group": "R3m", "property": "dielectric response", "method": {"name": "r²SCAN perturbation theory for the field, and r²SCAN+rVV10 finite displacements for the vibrations, at 0 K", "program": "dft", "known_error": "In our tests against measurements, in r²SCAN, electronic permittivities of main-group and closed-shell compounds were typically 4% too high (65 crystals), and static ones under 20 were 4% off (85, mostly measured at room temperature)."}, "notes": ["The indices and the reflectance, at normal incidence, hold well below the gap and above the vibrations, and the polarisability is by Clausius and Mossotti's relation. A single permittivity is a mean over directions, and the single index and the reflectance follow from the mean electronic permittivity. The principal indices are listed lowest first, and the birefringence is their spread.", "Tensors have x along a and y in the plane of a and b, and a Born tensor is that of the atom at its site's listed position, with a row for each direction of the field.", "The listed frequencies are harmonic, at Γ and transverse, with each degenerate set given once. Stability away from Γ wasn't calculated.", "The static permittivity is for a cell that keeps its shape, so it leaves out any part from a piezoelectric strain.", "The remaining notes are on the crystal's structure and ground state.", "The gap in r²SCAN+rVV10 is typically 20 to 30% too narrow, by our tests."], "values": {"static_permittivity": 5.24, "electronic_permittivity": 3.89, "ionic_permittivity": 1.35, "refractive_index": 1.97, "principal_refractive_indices": [1.636, 2.121, 2.121], "birefringence": 0.485, "reflectance_below_the_gap": 0.107, "electronic_polarisability_Å3_per_formula_unit": 2.06, "static_permittivity_tensor": [[6.29, 0, 0], [0, 6.29, 0], [0, 0, 3.14]], "electronic_permittivity_tensor": [[4.5, 0, 0], [0, 4.5, 0], [0, 0, 2.68]], "born_charges_e": [{"site": "B", "mean": 2.06, "tensor": [[2.71, 0, 0], [0, 2.71, 0], [0, 0, 0.77]]}, {"site": "N", "mean": -2.06, "tensor": [[-2.71, 0, 0], [0, -2.71, 0], [0, 0, -0.77]]}], "infrared_active_frequencies_cm-1": [764, 1372], "permittivity_that_each_adds": [0.16, 1.19], "other_optical_frequencies_cm-1": [], "highest_polar_longitudinal_frequency_cm-1": 1622}, "measured": ["Measured on BN (phase not stated): electronic permittivity 4.5.", "Measured on BN (F-43m): electronic permittivity 4.5.", "Measured on BN (cubic, F-43m): electronic permittivity 4.5 (300 K).", "Measured: highest zone-centre phonon 1366 cm⁻¹ (rhombohedral, ABC stacking, powder, Raman spectroscopy).", "Measured on BN (phase not stated): refractive index 2.117 (at 589 nm, 4-coordinate polymorph).", "Measured on BN (zincblende, F-43m): refractive index 2.1 (300 K).", "Measured on BN (hexagonal layered (hBN), P63/mmc): size of the birefringence 0.9 (single crystal, at 250 nm, optically negative, imaging spectroscopic ellipsometry).", "Measured on BN (phase not stated): static permittivity 7.1 (298 K, from infrared measurement).", "Measured on BN (cubic): static permittivity 7.1 (polycrystal, 298 K, hot-pressed compact of crystallites, infrared reflectivity oscillator analysis).", "Measured on BN (phase not stated): static permittivity 4.15 (283 K, at 1 MHz).", "Measured on BN (zincblende, F-43m): zone-centre LO phonon 161.6 meV (single crystal, 300 K, 633 nm laser light).", "Measured on BN (cubic, zinc blende, F-43m): zone-centre LO phonon 1305 cm⁻¹ (298 K, Raman scattering).", "Measured on BN (zinc blende, F-43m): zone-centre LO phonon 162 meV (approximate, Raman spectroscopy)."], "structure": {"cell": {"a": 2.5, "c": 9.759}, "sites": [["B", "3a", 0, 0, 0], ["N", "3a", 0, 0, 0.333]], "relaxed_in": "r²SCAN+rVV10", "starting_structure": "a calculated one from the Open Quantum Materials Database"}, "ground_state": {"method": "r²SCAN+rVV10", "program": "dft", "energy_above_hull_meV_per_atom": 0, "magnetic_order": "none"}, "notes_on_the_results": {"notes": ["Of the 1.35 that the ions add to the mean permittivity, 1.19 comes from the vibration at 1372 cm⁻¹ (kinetic energy 56% B and 44% N) and 0.16 from that at 764 cm⁻¹ (56% B and 44% N). The polar vibrations' mean frequency, weighted by what each adds and taken over inverse squares, is 1224 cm⁻¹.", "The lowest optical vibration's kinetic energy is 56% B and 44% N, and the highest one's 56% B and 44% N.", "The remaining notes are on the crystal's structure and ground state.", "The crystal's relaxation began in space group Cm with 2 atoms in the primitive cell, and ended within 0.03 Å of the higher symmetry of space group R3m."]}, "run_times": {"this_property": ["r²SCAN+rVV10 finite-difference Γ-point phonons with their ground state (2 atoms, 486 k-points): 17 s on 4 vCPUs (Intel Xeon).", "r²SCAN DFPT permittivity and Born charges with their ground state (2 atoms, 486 k-points, further k-points of its own for the field's response): 10 s on 4 vCPUs (Intel Xeon).", "Together these used 1.8 vCPU-minutes."]}}